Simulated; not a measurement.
{"formula": "KFeS2", "space_group": "C2/c", "property": "dielectric response", "method": {"name": "r²SCAN finite displacements for the vibrations and the Born charges, by forces and Berry phases, and HSE06 perturbation theory for the electronic permittivity, at 0 K, in its magnetic order", "program": "dft", "known_error": "In our tests of this method on magnetic insulators in which HSE06 gave a value, most of them with a U, the electronic permittivity was typically 5% from the measured one (12 crystals, whose mean errors reached 10%), and the static one typically 7% (15, many measured at room temperature, whose mean errors reached 21%)."}, "notes": ["Perturbation theory here doesn't take r²SCAN with spin, so the electronic permittivity is HSE06's, on the same structure.", "The indices and the reflectance, at normal incidence, hold well below the gap and above the vibrations, and the polarisability is by Clausius and Mossotti's relation. A single permittivity is a mean over directions, and the single index and the reflectance follow from the mean electronic permittivity. The principal indices are listed lowest first, and the birefringence is their spread.", "Tensors have x along a and y in the plane of a and b, and a Born tensor is that of the atom at its site's listed position, with a row for each direction of the field.", "The listed frequencies are harmonic, at Γ and transverse, with each degenerate set given once. Stability away from Γ wasn't calculated.", "The remaining notes are on the crystal's structure and ground state.", "r²SCAN can choose the wrong magnetic order, or give one to a crystal that really has none."], "caution": "Some of these results are doubtful; see the notes after them.", "structure": {"cell": {"a": 7.086, "b": 11.338, "c": 5.42, "beta": 113.23}, "sites": [["K", "4e", 0, 0.1423, 0.25], ["Fe", "4e", 0, 0.5036, 0.25], ["S", "8f", 0.1949, 0.3911, 0.1067]], "relaxed_in": "r²SCAN", "starting_structure": "a measured one from the Crystallography Open Database"}, "values": {"static_permittivity": 8.3, "electronic_permittivity": 4.51, "ionic_permittivity": 3.79, "refractive_index": 2.12, "principal_refractive_indices": [1.919, 1.967, 2.444], "birefringence": 0.525, "reflectance_below_the_gap": 0.129, "electronic_polarisability_Å3_per_formula_unit": 12.9, "static_permittivity_tensor": [[8.39, 0, -1.11], [0, 7.09, 0], [-1.11, 0, 9.43]], "electronic_permittivity_tensor": [[4.25, 0, -0.81], [0, 3.68, 0], [-0.81, 0, 5.6]], "born_charges_e": [{"site": "K", "mean": 1.29, "tensor": [[1.36, 0, 0.08], [0, 1.25, 0], [0.02, 0, 1.25]]}, {"site": "Fe", "mean": 1.51, "tensor": [[1.28, 0, -0.52], [0, 0.8, 0], [-0.51, 0, 2.46]]}, {"site": "S", "mean": -1.4, "tensor": [[-1.32, 0.67, 0.22], [0.54, -1.02, 0.35], [0.24, 0.35, -1.85]]}], "infrared_active_frequencies_cm-1": [91, 92, 104, 156, 157, 285, 310, 378, 383], "permittivity_that_each_adds": [0.93, 1.03, 0.96, 0.0, 0.0, 0.0, 0.61, 0.15, 0.1], "other_optical_frequencies_cm-1": [51, 93, 100, 107, 128, 136, 171, 239, 295, 301, 363, 390], "highest_polar_longitudinal_frequency_cm-1": 401}, "ground_state": {"method": "r²SCAN", "program": "dft", "energy_above_hull_meV_per_atom": 0, "magnetic_order": "antiferromagnetic"}, "notes_on_the_results": {"notes": ["Of the 3.79 that the ions add to the mean permittivity, 1.03 comes from the vibration at 92 cm⁻¹ (kinetic energy 74% K, 15% Fe and 11% S), 0.96 from that at 104 cm⁻¹ (75% K, 13% S and 12% Fe) and 0.93 from that at 91 cm⁻¹ (75% K, 14% Fe and 11% S). The polar vibrations' mean frequency, weighted by what each adds and taken over inverse squares, is 107 cm⁻¹.", "The lowest optical vibration's kinetic energy is 73% S and 27% K, and the highest one's 55% S and 45% Fe.", "Where the gap without exact exchange is narrow or closed, as it is here, HSE06's electronic permittivity can be far off.", "Whether it has a gap depends on its magnetic state, since it is a metal in at least one other that was tried.", "The structure's symmetry forbids piezoelectricity.", "For comparison, the crystal was relaxed again and calculated wholly in PBEsol, with a U of 3.5 eV on Fe. Its volume there is 2.5% smaller. Its gap on the k-mesh is then 1.29 eV. That gives a mean electronic permittivity of 5.92 and a static one of 10.1, with the lowest vibration at 49 cm⁻¹. That relaxation, and any run in PBEsol with phonons or Berry phases, count in this record's times, but not in its values.", "The remaining notes are on the crystal's structure and ground state.", "Without a U, the gap in r²SCAN of a compound with moments on an open d shell can be several times too narrow."]}, "run_times": {"this_property": ["r²SCAN finite-difference Γ-point phonons with their ground state (8 atoms, 105 k-points, spin-polarised): 81 s on 16 vCPUs (AMD EPYC).", "r²SCAN single point with Berry-phase polarisation, 13 runs (8 atoms, 252 k-points, spin-polarised): 11 to 31 s each on 16 vCPUs, summing to 4.1 min.", "HSE06 single point (8 atoms, 45 k-points, spin-polarised): 31 s on 16 vCPUs (AMD EPYC).", "HSE06 DFPT permittivity and Born charges with their ground state (8 atoms, 45 k-points, further k-points of its own for the field's response, spin-polarised): 2.5 min on 32 vCPUs (AMD EPYC).", "PBEsol+U single point, 2 runs (8 atoms, spin-polarised): 12 s (48 k-points) and 19 s (216 k-points) on 4 vCPUs (AMD EPYC).", "PBEsol+U relaxation (8 atoms, 48 k-points, spin-polarised, 6 steps): 13 s on 4 vCPUs (AMD EPYC).", "PBEsol+U single point with band energies (8 atoms, 216 k-points, bands at 91 k-points, spin-polarised): 16 s on 16 vCPUs (AMD EPYC).", "PBEsol+U single point with band energies (8 atoms, 216 k-points, bands at 39 k-points, spin-polarised): 22 s on 4 vCPUs (AMD EPYC).", "PBEsol+U DFPT Γ-point phonons, permittivity and Born charges with their ground state (8 atoms, 120 k-points, further k-points of its own for the field's response, spin-polarised): 61 s on 16 vCPUs (AMD EPYC).", "Together these used 3.4 vCPU-hours."]}}